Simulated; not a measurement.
{"material": "amorphous SiO₂/largely crystalline HfO₂ with an oxide layer of 50% Dy and 50% Lu", "family": "dipole layers between amorphous silica and largely crystalline hafnia", "design": {"dopant": "Lu", "codopant": "Dy", "share": 50}, "added_cations_1e14_per_cm2": {"Dy": 3.63, "Lu": 3.63}, "method": "Learned potentials made this structure. NEP89 quenched the two films, and PET-MAD relaxed them, and then, with every mass set to 25 u, melted the middle of the stack at 5000 K, held it at 3200 K for 4.5 ps, cooled it to 1400 K in 9 ps and then to 100 K, and relaxed it. r²SCAN in our DFT code at 500 eV (PAW, Γ point, dipole correction) then relaxed it for up to 12 steps, towards 0.12 eV/Å. Atoms tagged 0 stayed where the potentials put them, and those tagged 2 moved as one body. The undoped stacks' and crystalline oxides' values were calculated beforehand in our DFT code, with the same PAW files. A threshold shift is the vacuum step of a blank, which is the same stack with a layer of HfO₂, less this stack's. The learned potential is poor for open 4f shells, so it melted Y in place of Dy, and only the DFT relaxation tells the two apart. There Dy is trivalent, with its 4f electrons held in the core, so their levels are left out of the gap.", "check_against_measurements": "This method missed its check: for six elements, differences between mean shifts were 0.32 V off, where 0.25 was allowed and predicting no change gives 0.44. That supports a large change's direction, and not its size. The other quantities are unchecked. Measured with Dy alone, in other stacks: about −0.25 V from a 1 nm cap, of which an unknown share reached the interface (Van Elshocht et al., Journal of Vacuum Science and Technology B 27, 209, 2009). No measured shift was compared for Lu.", "limits": "There is no silicon channel, gate metal or fixed charge, and the layer was put at the interface by hand. The potentials have no explicit long-range electrostatics. PET-MAD's energies favour large dipoles more than r²SCAN's do, so it probably exaggerates differences between layers. The slab's free faces can set its gap. The melt's height is fixed by an assumed volume for each oxide, which the added thickness mostly repeats.", "note": "This is one small glass. Its step scatters from glass to glass by 0.6 to 1.2 V, depending on the layer, so only the mean of many is a prediction. A state's shares are as our DFT code divides it among the atoms, and another division would give other shares.", "caution": "Some of these results are doubtful; see the notes after them.", "zero_of_the_shifts": "The blank only adds HfO₂ to HfO₂, which should shift nothing, yet its vacuum step lies 0.26 ± 0.05 V from that of the stack with no layer, for an unknown cause. So the zero of these shifts is unsure by about that much, and those from the blank were mostly more negative than the measured ones.", "threshold_shift_of_all_cells_V": {"mean": -0.386, "standard_error": 0.072, "cells": 128, "mean_from_the_stack_with_no_layer": -0.121}, "r2SCAN": {"vacuum_step_hafnia_less_silica_eV": -1.657, "slab_gap_eV": 4.285, "highest_filled_state_shares": {"O": 0.91, "Si": 0.01, "Hf": 0.01, "Dy": 0.02, "Lu": 0.05}, "lowest_empty_state_shares": {"O": 0.41, "Si": 0.0, "Hf": 0.59, "Dy": 0.0, "Lu": 0.0}, "threshold_shift_V": -0.033, "largest_force_left_eV_per_angstrom": 0.053, "dopants": {"Dy": {"effective_coordination_number": 5.82, "oxygen_bond_angstrom": 2.283, "share_of_its_oxygens_on_Si": 0.47, "share_of_its_oxygens_on_Hf": 0.53}, "Lu": {"effective_coordination_number": 5.05, "oxygen_bond_angstrom": 2.193, "share_of_its_oxygens_on_Si": 0.33, "share_of_its_oxygens_on_Hf": 0.6}}, "Si_O_Si_bridges": 42, "oxygens_on_one_Si": 12, "O_O_bonds": 0}, "structure_from_the_learned_potentials": {"cell_angstrom": [10.5, 10.5, 29.0], "elements": "O O O O O O O O O Si O O Si Si O Si Si Si O O O O O O O Si O O O O O Si O O O O O O O O O O Si Si Si O Si O O O Si O O O Si Si O O Si Si Si O Si O Si Si O O Si O Si Si O Hf O O O O O O O Hf Hf O O O Hf Hf O Hf O O O Hf Hf O Hf O O O Hf O O O O O O Hf O O O O Hf O O Hf O Hf Hf O O O O Hf O Hf O O O O O Hf O Hf Hf O Hf Hf O Hf O Hf O O O O O O O Dy Lu Dy Lu Lu O O Lu O Dy Dy O O O O", "tags": "10010001001010111010110111011000110111100011001000000010111011111011000022212112122111212112221111111212121121222111112212211211122222122122212211111111111111111111", "positions_angstrom": [[1.541, 1.842, 10.547], [7.977, 2.748, 6.998], [0.426, 9.484, 7.58], [2.666, 9.685, 12.755], [2.584, 2.646, 5.87], [4.185, 0.449, 6.332], [9.515, 9.741, 5.394], [1.586, 5.663, 9.977], [2.039, 4.202, 7.897], [7.746, 1.691, 8.193], [8.875, 0.562, 11.557], [6.371, 1.012, 7.737], [2.269, 0.769, 9.619], [0.568, 9.525, 5.954], [4.92, 4.395, 13.611], [5.42, 5.411, 9.726], [1.822, 5.788, 11.562], [9.56, 9.828, 8.368], [5.943, 0.135, 10.77], [1.297, 8.131, 5.456], [8.406, 6.11, 10.378], [3.889, 0.699, 9.704], [8.597, 4.931, 5.756], [9.222, 3.159, 11.663], [7.646, 2.196, 9.723], [4.349, 3.898, 12.195], [0.085, 3.268, 6.368], [7.123, 6.441, 12.697], [5.976, 6.86, 10.244], [8.351, 9.051, 7.612], [9.152, 0.88, 8.198], [5.559, 10.349, 6.99], [4.332, 2.276, 12.012], [0.563, 5.232, 12.36], [2.138, 6.81, 7.632], [1.842, 9.751, 10.208], [9.715, 9.304, 9.879], [5.248, 0.292, 13.34], [2.836, 4.503, 11.984], [9.245, 4.48, 8.34], [2.243, 1.184, 8.023], [7.773, 6.522, 7.708], [7.268, 7.044, 11.222], [2.664, 8.899, 11.371], [9.147, 3.828, 6.832], [1.614, 5.299, 5.574], [8.198, 2.011, 11.235], [8.038, 7.598, 5.371], [1.598, 0.23, 5.621], [6.657, 4.666, 8.967], [1.607, 3.85, 6.378], [4.051, 5.562, 8.89], [10.165, 6.702, 6.736], [6.602, 9.758, 5.85], [5.551, 1.155, 12.004], [1.216, 6.734, 6.297], [9.37, 6.941, 14.16], [4.683, 0.659, 16.005], [4.843, 9.899, 9.765], [2.69, 1.112, 6.453], [4.404, 4.658, 15.138], [2.252, 7.328, 11.804], [9.127, 9.477, 11.374], [4.128, 8.732, 10.636], [9.717, 8.516, 14.184], [8.066, 5.465, 8.888], [5.24, 4.496, 11.028], [7.768, 8.577, 11.348], [8.619, 6.443, 6.335], [5.19, 9.317, 8.221], [2.451, 5.576, 8.645], [8.099, 9.102, 6.001], [5.533, 3.889, 21.812], [4.063, 7.39, 23.199], [2.767, 2.143, 23.574], [1.836, 7.343, 17.804], [5.21, 9.139, 23.625], [7.306, 6.972, 17.568], [1.223, 0.552, 18.116], [8.062, 3.891, 21.622], [0.52, 5.609, 16.276], [6.649, 5.639, 22.103], [1.398, 2.142, 22.099], [4.49, 7.385, 17.822], [7.062, 5.611, 19.796], [1.769, 5.649, 19.926], [1.4, 9.141, 22.097], [0.57, 5.634, 18.252], [10.461, 2.139, 23.626], [2.708, 0.412, 19.52], [4.234, 5.759, 19.668], [2.768, 9.144, 23.572], [2.766, 5.645, 23.573], [4.063, 0.389, 23.202], [7.943, 3.681, 19.463], [7.334, 3.661, 17.552], [3.238, 3.887, 19.451], [2.001, 2.122, 14.12], [9.047, 1.77, 19.202], [4.915, 3.927, 18.282], [4.683, 9.347, 17.057], [2.813, 7.391, 21.615], [1.574, 9.072, 19.939], [5.208, 5.639, 23.625], [10.269, 2.647, 16.661], [8.017, 5.642, 23.578], [6.686, 2.172, 20.002], [5.439, 2.217, 17.206], [0.283, 3.892, 21.813], [6.761, 9.041, 20.028], [0.284, 7.392, 21.812], [10.461, 9.141, 23.625], [9.314, 7.391, 23.205], [10.022, 3.5, 14.277], [3.906, 1.803, 18.709], [5.659, 5.79, 18.054], [9.829, 4.217, 19.006], [0.306, 2.353, 18.52], [4.062, 3.888, 23.203], [8.063, 0.391, 21.62], [8.829, 9.455, 18.614], [8.019, 2.143, 23.58], [8.064, 7.39, 21.62], [8.528, 3.302, 15.766], [1.712, 2.274, 20.047], [6.65, 2.141, 22.105], [8.328, 9.232, 14.628], [6.279, 0.365, 17.877], [3.937, 9.42, 19.038], [2.812, 0.391, 21.616], [5.535, 0.391, 21.812], [9.315, 0.39, 23.203], [0.284, 0.391, 21.808], [1.398, 5.642, 22.099], [3.108, 7.469, 19.436], [5.209, 2.14, 23.629], [6.651, 9.14, 22.102], [7.546, 0.325, 19.4], [5.537, 7.39, 21.811], [9.313, 3.89, 23.206], [8.018, 9.143, 23.577], [8.037, 7.577, 19.325], [2.81, 3.891, 21.618], [10.46, 5.641, 23.627], [9.899, 7.126, 18.876], [4.247, 3.218, 15.853], [0.354, 8.694, 15.364], [10.069, 9.02, 12.631], [1.859, 3.859, 17.937], [0.901, 2.834, 12.325], [3.209, 0.357, 14.364], [7.245, 6.982, 15.127], [1.383, 3.672, 15.547], [1.96, 7.228, 15.632], [6.9, 2.051, 12.232], [3.068, 9.109, 15.894], [6.669, 0.023, 14.879], [7.817, 4.867, 14.898], [0.317, 9.057, 17.934], [8.966, 5.071, 12.988], [5.425, 5.632, 15.955], [5.951, 8.702, 15.705], [7.143, 1.92, 15.639], [2.916, 5.343, 15.061]]}, "structure_after_r2SCAN": {"cell_angstrom": [10.5, 10.5, 29.0], "elements": "O O O O O O O O O Si O O Si Si O Si Si Si O O O O O O O Si O O O O O Si O O O O O O O O O O Si Si Si O Si O O O Si O O O Si Si O O Si Si Si O Si O Si Si O O Si O Si Si O Hf O O O O O O O Hf Hf O O O Hf Hf O Hf O O O Hf Hf O Hf O O O Hf O O O O O O Hf O O O O Hf O O Hf O Hf Hf O O O O Hf O Hf O O O O O Hf O Hf Hf O Hf Hf O Hf O Hf O O O O O O O Dy Lu Dy Lu Lu O O Lu O Dy Dy O O O O", "tags": "10010001001010111010110111011000110111100011001000000010111011111011000022212112122111212112221111111212121121222111112212211211122222122122212211111111111111111111", "positions_angstrom": [[1.437, 1.685, 10.5], [7.977, 2.748, 6.998], [0.426, 9.484, 7.58], [2.568, 9.635, 12.669], [2.584, 2.646, 5.87], [4.185, 0.449, 6.332], [9.515, 9.741, 5.394], [1.546, 5.671, 9.948], [2.039, 4.202, 7.897], [7.746, 1.691, 8.193], [8.887, 0.585, 11.532], [6.371, 1.012, 7.737], [2.237, 0.666, 9.582], [0.568, 9.525, 5.954], [4.9, 4.308, 13.503], [5.428, 5.433, 9.699], [1.822, 5.743, 11.528], [9.56, 9.828, 8.368], [5.973, 0.126, 10.686], [1.297, 8.131, 5.456], [8.404, 6.123, 10.376], [3.854, 0.639, 9.722], [8.597, 4.931, 5.756], [9.18, 3.197, 11.54], [7.594, 2.197, 9.707], [4.33, 3.853, 12.081], [0.085, 3.268, 6.368], [7.066, 6.457, 12.643], [5.983, 6.892, 10.178], [8.351, 9.051, 7.612], [9.152, 0.88, 8.198], [5.559, 10.349, 6.99], [4.323, 2.249, 11.847], [0.571, 5.214, 12.348], [2.138, 6.81, 7.632], [1.862, 9.609, 10.095], [9.721, 9.299, 9.87], [5.155, 0.254, 13.204], [2.81, 4.424, 11.86], [9.245, 4.48, 8.34], [2.243, 1.184, 8.023], [7.773, 6.522, 7.708], [7.249, 7.071, 11.183], [2.667, 8.825, 11.31], [9.147, 3.828, 6.832], [1.614, 5.299, 5.574], [8.171, 2.013, 11.202], [8.038, 7.598, 5.371], [1.598, 0.23, 5.621], [6.657, 4.666, 8.967], [1.607, 3.85, 6.378], [4.051, 5.562, 8.89], [10.165, 6.702, 6.736], [6.602, 9.758, 5.85], [5.532, 1.137, 11.908], [1.216, 6.734, 6.297], [9.334, 6.926, 14.056], [4.601, 0.576, 15.856], [4.842, 9.867, 9.754], [2.69, 1.112, 6.453], [4.343, 4.56, 15.002], [2.31, 7.257, 11.796], [9.116, 9.496, 11.347], [4.169, 8.7, 10.657], [9.66, 8.497, 14.108], [8.066, 5.465, 8.888], [5.262, 4.526, 10.998], [7.754, 8.601, 11.324], [8.619, 6.443, 6.335], [5.19, 9.317, 8.221], [2.451, 5.576, 8.645], [8.099, 9.102, 6.001], [5.488, 3.781, 21.572], [4.018, 7.282, 22.959], [2.722, 2.035, 23.334], [1.802, 7.221, 17.578], [5.165, 9.031, 23.385], [7.251, 6.891, 17.365], [1.176, 0.462, 17.886], [8.018, 3.783, 21.382], [0.45, 5.541, 16.056], [6.604, 5.531, 21.863], [1.354, 2.035, 21.859], [4.451, 7.294, 17.636], [7.02, 5.513, 19.587], [1.715, 5.534, 19.698], [1.355, 9.033, 21.857], [0.516, 5.548, 18.029], [10.416, 2.031, 23.386], [2.65, 0.315, 19.289], [4.178, 5.658, 19.472], [2.723, 9.036, 23.332], [2.722, 5.538, 23.333], [4.018, 0.282, 22.962], [7.912, 3.576, 19.241], [7.273, 3.6, 17.353], [3.17, 3.792, 19.224], [1.919, 2.073, 13.956], [9.005, 1.679, 18.998], [4.85, 3.837, 18.081], [4.622, 9.245, 16.863], [2.768, 7.283, 21.375], [1.525, 8.969, 19.702], [5.163, 5.531, 23.385], [10.191, 2.528, 16.444], [7.972, 5.534, 23.338], [6.635, 2.064, 19.757], [5.386, 2.131, 17.023], [0.238, 3.784, 21.573], [6.717, 8.946, 19.794], [0.239, 7.284, 21.572], [10.416, 9.033, 23.385], [9.269, 7.283, 22.965], [9.945, 3.427, 14.096], [3.868, 1.704, 18.524], [5.611, 5.692, 17.882], [9.785, 4.121, 18.776], [0.25, 2.252, 18.288], [4.017, 3.781, 22.963], [8.018, 0.283, 21.38], [8.798, 9.356, 18.39], [7.974, 2.035, 23.34], [8.02, 7.282, 21.38], [8.446, 3.22, 15.57], [1.654, 2.175, 19.815], [6.605, 2.034, 21.865], [8.274, 9.203, 14.542], [6.274, 0.255, 17.618], [3.891, 9.328, 18.843], [2.768, 0.284, 21.376], [5.49, 0.284, 21.572], [9.271, 0.282, 22.963], [0.239, 0.283, 21.568], [1.353, 5.535, 21.859], [3.058, 7.37, 19.207], [5.165, 2.032, 23.389], [6.606, 9.033, 21.862], [7.513, 0.218, 19.16], [5.492, 7.282, 21.571], [9.268, 3.782, 22.966], [7.974, 9.036, 23.337], [8.007, 7.487, 19.1], [2.765, 3.784, 21.378], [10.415, 5.534, 23.387], [9.862, 7.038, 18.652], [4.153, 3.117, 15.696], [0.29, 8.675, 15.285], [10.063, 9.023, 12.586], [1.798, 3.759, 17.694], [0.835, 2.805, 12.191], [3.123, 0.325, 14.244], [7.175, 6.918, 14.968], [1.306, 3.606, 15.364], [1.897, 7.15, 15.4], [6.883, 2.011, 12.214], [2.979, 9.029, 15.746], [6.587, -0.046, 14.739], [7.783, 4.814, 14.744], [0.285, 8.962, 17.687], [8.94, 5.068, 12.872], [5.372, 5.525, 15.806], [5.835, 8.602, 15.471], [7.03, 1.879, 15.442], [2.871, 5.262, 14.892]]}, "notes_on_the_results": {"known_limit": "Where our DFT code holds a lanthanide's 4f shell in the core, it uses pslibrary's PAW files with an added f projector. That projector was set by agreement with VASP, so a repeat in VASP isn't wholly independent. "}, "run_times": ["melt and quench of 2 cells with the learned potential PET-MAD, 64 runs (164 atoms): 3,044 to 5,144 s each on 4 vCPUs (AMD EPYC).", "r²SCAN relaxation in our DFT code, 128 runs (164 atoms): 127 to 1,263 s each on 16 vCPUs (AMD EPYC, Intel Xeon).", "HSE06 single point in our DFT code, 4 runs (164 atoms): 567 to 900 s each on 16 vCPUs (AMD EPYC)."]}